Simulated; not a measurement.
{"formula": "Sr4Bi2O", "space_group": "I4/mmm", "property": "surface energy and band edges", "of": {"face": "(1 0 1)", "terminations": ["SrO, with Sr at 0.80 Å beneath it as cut", "Sr, with Bi at 0.93 Å beneath it as cut"]}, "method": {"name": "r²SCAN+rVV10 on a slab, with HSE06 for the band edges that are marked so", "program": "dft", "known_error": "In our tests on ten faces, ionisation energies were on average 0.4 eV off in HSE06 and 0.8 in r²SCAN, and up to 1.1 and 1.7 too low (MgO), and seven faces' affinities 0.3 and 0.4 eV off on average, and up to 0.9 and 1.2; the surface energy is untested."}, "notes": ["The band edges are the crystal's own, and leave out the face's states in the gap, which either side may hold.", "The cut breaks 13.2 Sr–Bi (3.48 to 3.57 Å) and 4.4 Sr–O (2.50 to 2.91 Å) bonds per nm², for the two new faces together.", "The slab's two sides differ, so its energy and stress are their means, and any pair of numbers is in the order of the terminations.", "The slab is bare and stoichiometric. A learned potential (PET-OMat) chose its cut and starting positions, from which r²SCAN+rVV10 relaxed it, with its middle held. A reconstruction may have been missed.", "The remaining notes are on the crystal's structure and ground state.", "Without spin–orbit coupling, the gap in r²SCAN+rVV10 of a compound of Pb, Bi or Po can be far wider than the real one, as it is in PbTe and Bi₂Te₃.", "With spin–orbit coupling a gap in r²SCAN+rVV10 is usually too narrow, so it needn't be nearer the real one than the gap without."], "caution": "Some of these results are doubtful; see the notes after them.", "values": {"mean_surface_energy_J_per_m2": 0.78, "ionisation_energy_eV": [2.26, 2.86], "electron_affinity_eV": [1.05, 1.64], "ionisation_energy_hse06_eV": [2.3, 2.91], "electron_affinity_hse06_eV": [0.88, 1.49], "empty_surface_states_below_conduction_bottom_eV": 0.24, "mean_tensile_surface_stress_averaged_over_directions_N_per_m": 0.1, "outer_atoms_move_out_from_slab_middle_A": [{"Sr": -0.01, "O": -0.24}, {"Sr": -0.47}]}, "structure": {"cell": {"a": 5, "c": 17.445}, "sites": [["Sr", "4c", 0, 0.5, 0], ["Sr", "4e", 0, 0, 0.1668], ["Bi", "4e", 0, 0, 0.361], ["O", "2a", 0, 0, 0]], "relaxed_in": "r²SCAN+rVV10", "starting_structure": "a calculated one from the Open Quantum Materials Database", "slab": {"atoms": 35, "thickness_A": 24.0, "surface_cell": {"a": 5.0, "b": 9.41, "gamma": 105.4}}}, "ground_state": {"method": "r²SCAN+rVV10", "program": "dft", "energy_above_hull_meV_per_atom": 0, "magnetic_order": "none"}, "notes_on_the_results": {"notes": ["The lowest of the face's empty states lies only 1.28 eV under the lower of the two vacuum levels. If it's on that side, it may reach well outside the face.", "The values leave out spin–orbit coupling, which takes the crystal's gap from 1.22 to 0.71 eV, and can move both band edges.", "Another cut of this face gives 0.78 J/m²."]}, "run_times": {"this_property": ["The learned potential PET-OMat, first guess at the structure, which DFT may not use (7 atoms): 14 s on 4 vCPUs (AMD EPYC).", "The learned potential PET-OMat, screening and relaxations of candidate slabs, 3 runs (at most 128 atoms): from 59 s (1 face) to 4.4 min (14 faces) on 16 vCPUs (AMD EPYC), summing to 6.6 min.", "r²SCAN+rVV10 relaxation in a fixed cell, 8 runs (cell with vacuum): from 13 s (21 atoms, 16 k-points, 4 steps) to 2.2 min (84 atoms, 6 k-points, 6 steps) on 16 vCPUs (AMD EPYC), summing to 8.3 min.", "r²SCAN+rVV10 single point, 9 runs: from 8 s (7 atoms, 75 k-points) to 79 s (21 atoms, 36 k-points, cell with vacuum) on 4 vCPUs, summing to 5.0 min.", "r²SCAN+rVV10 single point, 10 runs: from 10 s (14 atoms, 81 k-points) to 79 s (70 atoms, 12 k-points, cell with vacuum) on 16 vCPUs (AMD EPYC), summing to 7.2 min.", "r²SCAN+rVV10 single point with band energies, 4 runs (cell with vacuum): from 18 s (21 atoms, 36 k-points, bands at 17 k-points) to 5.2 min (84 atoms, 9 k-points, bands at 14 k-points) on 16 vCPUs (AMD EPYC), summing to 9.4 min.", "r²SCAN+rVV10 single point with band energies, 2 runs (7 atoms, bands at 1 k-point): 7 s (75 k-points) and 8 s (64 k-points) on 4 vCPUs (AMD EPYC).", "HSE06 single point (7 atoms, 64 k-points): 12 s on 16 vCPUs (AMD EPYC).", "HSE06 single point, 3 runs (cell with vacuum): from 3.3 min (14 atoms, 16 k-points) to 1.8 h (42 atoms, 4 k-points) on 16 vCPUs (AMD EPYC), summing to 2.1 h.", "HSE06 single point (56 atoms, 4 k-points, cell with vacuum): 1.8 h on 32 vCPUs (AMD EPYC).", "Together these used 98 vCPU-hours.", "These runs were for 4 cuts of its faces together."]}}